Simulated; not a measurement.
{"formula": "Pt13Zn3", "space_group": "Amm2", "property": "Bader charges", "method": {"name": "r²SCAN, with Bader's analysis of the density", "program": "our DFT code", "known_error": "In our tests on over 100 crystals, our DFT code's and VASP's mean charges of an element differed by 0.01 e in the median, and by about 0.3 e at most, in perchlorates, where our DFT code's match a calculation with all the electrons."}, "notes": ["Sites are numbered by element in the order of the structure's list, and are given only where an element's atoms differ by 0.05 e or more.", "A Bader charge is not an oxidation state: in a salt it's usually smaller, and in an alloy it also counts how the atoms share the space.", "Our own script averages the atoms' charges, and gives any maximum of the density on a bond between two like atoms of a non-metal or metalloid to those atoms.", "Electrons between the atoms, as in an electride, count as an atom's unless the density has a maximum there.", "The values leave out spin–orbit coupling."], "values": {"mean_charges_e": {"Pt": -0.18, "Zn": 0.77}, "charges_of_unlike_sites_e": {"Pt1": -0.14, "Pt2": -0.16, "Pt3": -0.12, "Pt4": -0.09, "Pt5": -0.16, "Pt6": -0.28, "Pt7": -0.21}, "mean_basin_volumes_Å3": {"Pt": 16.1, "Zn": 10.0}}, "structure": {"cell": {"a": 7.874, "b": 7.76, "c": 7.829}, "sites": [["Pt", "2a", 0, 0, 0], ["Pt", "2a", 0, 0, 0.4976], ["Pt", "2b", 0.5, 0, 0.5004], ["Pt", "4c", 0.2557, 0, 0.7514], ["Pt", "4d", 0, 0.2507, 0.7496], ["Pt", "4e", 0.5, 0.2349, 0.2435], ["Pt", "8f", 0.2535, 0.2471, 0.0006], ["Zn", "2b", 0.5, 0, 0.9868], ["Zn", "4c", 0.2437, 0, 0.2539]], "relaxed_in": "r²SCAN", "starting_structure": "a calculated one from the Alexandria database"}, "ground_state": {"method": "r²SCAN", "program": "our DFT code", "energy_above_hull_meV_per_atom": 31, "magnetic_order": "none"}, "run_times": {"this_property": ["Our DFT code, r²SCAN single point with Bader charges (16 atoms, 392 k-points): 69 s on 16 vCPUs (Intel Xeon)."]}}